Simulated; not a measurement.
{"formula": "Ca5Ag2Au2", "space_group": "Cmce", "property": "Bader charges", "method": {"name": "r²SCAN, with Bader's analysis of the density", "program": "our DFT code", "known_error": "In our tests on over 100 crystals, our DFT code's and VASP's mean charges of an element differed by 0.01 e in the median, and by about 0.3 e at most, in perchlorates, where our DFT code's match a calculation with all the electrons."}, "notes": ["Sites are numbered by element in the order of the structure's list, and are given only where an element's atoms differ by 0.05 e or more.", "A Bader charge is not an oxidation state: in a salt it's usually smaller, and in an alloy it also counts how the atoms share the space.", "Our own script averages the atoms' charges, and gives any maximum of the density on a bond between two like atoms of a non-metal or metalloid to those atoms.", "Electrons between the atoms, as in an electride, count as an atom's unless the density has a maximum there.", "The values leave out spin–orbit coupling."], "values": {"mean_charges_e": {"Ca": 1.35, "Ag": -1.62, "Au": -1.75}, "charges_of_unlike_sites_e": {"Ca1": 1.3, "Ca2": 1.36}, "mean_basin_volumes_Å3": {"Ca": 15.7, "Ag": 44.0, "Au": 39.4}}, "structure": {"cell": {"a": 15.616, "b": 7.862, "c": 7.994}, "sites": [["Ca", "4a", 0, 0, 0], ["Ca", "16g", 0.1349, 0.1723, 0.3305], ["Ag", "8d", 0.2064, 0, 0], ["Au", "8f", 0, 0.1274, 0.6282]], "relaxed_in": "r²SCAN", "starting_structure": "a calculated one from the Alexandria database"}, "ground_state": {"method": "r²SCAN", "program": "our DFT code", "energy_above_hull_meV_per_atom": 42, "magnetic_order": "none"}, "run_times": {"this_property": ["Our DFT code, r²SCAN single point with Bader charges (18 atoms, 200 k-points): 25 s on 16 vCPUs (Intel Xeon)."]}}